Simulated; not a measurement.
{"formula": "Hf3Zr9O4", "space_group": "R32", "property": "relaxed structure and formation energy", "method": {"name": "r²SCAN", "program": "dft", "known_error": "On compounds other than oxides and halides in our tests, it missed measured formation enthalpies by 0.06 eV per atom and volumes by 1.6% on average. Its competing phases and elements may have used one too. Put on one zero, their energies agreed within 0.13 meV per atom in nine of ten, but about one magnetic run in fifty ended in another state."}, "notes": ["A learned potential took the relaxation's first steps, and DFT finished it. No distortion of lower symmetry was looked for, except any that an order of spins or orbitals brings, so the crystal may be unstable against one.", "The values with spin–orbit coupling rest on a further run, with no atom moved. All the others leave it out.", "The hull is built from a list of measured and predicted phases of these elements, in the same method. Most of those were relaxed by a learned potential and then loosely by DFT, which in a few left the potential's cell as it was.", "In our tests the cohesive energies of 22 transition metals missed by 0.4 eV per atom on average, and a compound carries its elements' errors in proportion.", "The states at the Fermi level are averaged over about 0.1 eV.", "A label such as Zr1 counts that element's sites, in the structure's order.", "The formation energy is relative to hcp Hf, ω-Zr (lower in r²SCAN than its usual form) and O₂ molecules.", "Our list of phases has no other structure of this formula, so none was compared."], "structure": {"cell": {"a": 5.631, "c": 31.047}, "sites": [["Hf", "9d", 0.3387, 0, 0], ["Zr", "9e", 0.3423, 0, 0.5], ["Zr", "18f", -0.0003, 0.6593, 0.9171], ["O", "6c", 0, 0, 0.2088], ["O", "6c", 0, 0, 0.3734]], "relaxed_in": "r²SCAN", "before_relaxation": {"source": "a calculated one, made by putting other elements into a structure from the Materials Project or the Crystallography Open Database and relaxing it with the learned potential PET-OMat", "space_group": "R32", "cell": {"a": 5.64, "c": 31.136}, "sites": [["Hf", "9d", 0.3398, 0, 0], ["Zr", "9e", 0.3413, 0, 0.5], ["Zr", "18f", 0.0005, 0.6599, 0.9173], ["O", "6c", 0, 0, 0.2089], ["O", "6c", 0, 0, 0.373]]}}, "values": {"formation_energy_eV_per_atom": -1.504, "energy_above_hull_meV_per_atom": 4, "cohesive_energy_eV_per_atom": 6.61, "band_gap_eV": 0.0, "states_at_fermi_level_per_eV_per_atom": 0.35, "unenhanced_sommerfeld_coefficient_mJ_per_K2_per_mol_of_atoms": 0.82, "density_g_per_cm3": 8.3, "volume_Å3_per_atom": 17.76, "magnetic_order": "none", "formation_energy_with_spin_orbit_eV_per_atom": -1.504, "band_gap_with_spin_orbit_eV": 0.0, "states_at_fermi_level_with_spin_orbit_per_eV_per_atom": 0.35, "dimensions_of_bonding": 3, "is_polar": false, "nearest_neighbours_Å": {"Hf–O": 2.24, "Zr–O": 2.26}, "neighbours": {"Hf": "2 O at 2.24 Å (132° apart), 6 Zr (2 at 3.14 and 4 at 3.21 Å) and 6 Hf (4 at 3.23 and 2 at 3.30 Å)", "Zr1": "2 O at 2.27 Å (134° apart) and 12 Zr at 3.19 to 3.34 Å", "Zr2": "2 O at 2.26 and 2.28 Å (133° apart), 3 Hf (1 at 3.14 and 2 at 3.21 Å) and 9 Zr at 3.19 to 3.32 Å", "O1": "6 Zr (3 at 2.26 and 3 at 2.27 Å) [OZr₆ octahedron]", "O2": "3 Hf at 2.24 Å and 3 Zr at 2.28 Å [OHf₃Zr₃ octahedron]"}, "lowest_mixture_of_other_formulas": [{"formula": "Zr3O", "space_group": "R-3c", "share_of_atoms": 0.5, "formation_energy_eV_per_atom": -1.52, "structure_is_from": "the Materials Project"}, {"formula": "Zr2O", "space_group": "P-31m", "share_of_atoms": 0.281, "formation_energy_eV_per_atom": -1.985, "structure_is_from": "OQMD"}, {"formula": "Hf6O", "space_group": "P-31c", "share_of_atoms": 0.219, "formation_energy_eV_per_atom": -0.865, "structure_is_by_analogy": true}], "energy_above_that_mixture_meV_per_atom": 4}, "notes_on_the_results": {"notes": ["No lower state came from starting with parallel spins."]}, "run_times": {"relaxation_and_ground_state": ["r²SCAN single point, 4 runs (16 atoms): from 15 s (32 k-points, spin-polarised) to 53 s (196 k-points, spin-polarised, light settings) on 4 vCPUs, summing to 2.0 min.", "r²SCAN single point (16 atoms, 196 k-points, spin-polarised, light settings): 20 s on 16 vCPUs (Intel Xeon).", "r²SCAN relaxation (16 atoms, 196 k-points, 5 steps): 25 s on 16 vCPUs (Intel Xeon).", "r²SCAN single point with band energies (16 atoms, 196 k-points, bands at 98 k-points): 4 s on one H100 GPU.", "r²SCAN single point with density of states (16 atoms, 75 k-points, 600-point k-mesh for the density of states): 22 s on 4 vCPUs (AMD EPYC 9R45).", "r²SCAN+SOC single point with density of states (16 atoms, 75 k-points, 600-point k-mesh for the density of states): 5 s on one H100 GPU.", "Together these used 21 vCPU-minutes and 8 s of an H100."]}}